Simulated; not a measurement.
{"formula": "Ca6Sn2O", "space_group": "Fm-3m", "property": "Mössbauer parameters", "of": {"nucleus": "119Sn"}, "method": {"name": "r²SCAN", "program": "dft", "known_error": "In our tests its isomer shifts missed 27 measured ones by 0.12 mm/s on average, and its splittings were typically a quarter off, and too large for tin(II)."}, "notes": ["The parameters are for atoms at rest. Velocities are for the γ ray of 23.87 keV.", "The isomer shift is against CaSnO₃ or SnO₂, from the density at the nucleus by a straight line that is fitted to the measured shifts of 27 sites. How well it ranks similar crystals hasn't been tested.", "The values leave out spin–orbit coupling."], "caution": "The crystal's structure or ground state is in some doubt; see the notes after the results.", "structure": {"cell": {"a": 9.831}, "sites": [["Ca", "24e", 0.2441, 0, 0], ["Sn", "8c", 0.25, 0.25, 0.25], ["O", "4a", 0, 0, 0]], "relaxed_in": "r²SCAN", "starting_structure": "a calculated one from the Alexandria database"}, "values": {"sites": {"Sn": {"isomer_shift_mm_per_s": 1.7, "quadrupole_splitting_mm_per_s": 0}}}, "ground_state": {"method": "r²SCAN", "program": "dft", "energy_above_hull_meV_per_atom": 30, "magnetic_order": "none"}, "notes_on_the_results": {"notes": ["By Löwdin's projections, Sn's valence shell holds 1.43 s and 3.65 p electrons. These counts move charge from anions to cations, so they compare only between sites with like neighbours, and to about 0.03 electron. In a few test crystals an s electron was worth about +3.6 mm/s of shift, and a p electron −0.4.", "The remaining notes are on the crystal's structure and ground state.", "In r²SCAN, a gap as narrow as this crystal's is often half the real one, or less."]}, "run_times": {"this_property": ["r²SCAN single point with electric field gradients (9 atoms, 6×6×6 k-mesh): 3 s on 4 vCPUs (AMD EPYC).", "r²SCAN single point (9 atoms, 6×6×6 k-mesh): 5 s on 4 vCPUs (AMD EPYC).", "Together these used 32 vCPU-seconds."]}}